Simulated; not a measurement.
{"formula": "SrIrInSn", "space_group": "R3m", "property": "plasma frequency and Fermi velocity", "method": {"name": "r²SCAN", "program": "The DFT code and BoltzTraP2 26.3.1", "known_error": "In our tests on 28 metals, its plasma frequencies missed the measured ones by 13% in the median and were mostly too high, most of all in the magnets Fe and FeSn, at 1.7 and 2.6 times the measured."}, "notes": ["BoltzTraP2 interpolated the bands from 264 irreducible k-points. The sums over the Fermi surface are at 300 K, without spin–orbit coupling. The plasma frequency is Drude's, unscreened. All electrons are taken to have one mean free path λ, which isn't calculated. Correlations that make electrons heavier are left out."], "structure": {"cell": {"a": 4.57, "c": 17.328}, "sites": [["Sr", "3a", 0, 0, 0], ["Ir", "3a", 0, 0, 0.1837], ["In", "3a", 0, 0, 0.7915], ["Sn", "3a", 0, 0, 0.549]], "relaxed_in": "r²SCAN", "starting_structure": "a calculated one from the Alexandria database"}, "values": {"plasma_frequency_eV": 4.82, "rms_fermi_velocity_1e5_m_per_s": 7.1, "resistivity_times_mean_free_path_1e-16_ohm_m2": 15.3, "lowest_plasma_frequency_eV": 4.04, "highest_plasma_frequency_eV": 5.16, "resistivity_times_mean_free_path_along_best_axis_1e-16_ohm_m2": 13.7, "resistivity_times_mean_free_path_along_worst_axis_1e-16_ohm_m2": 20.1}, "ground_state": {"method": "r²SCAN", "program": "dft", "energy_above_hull_meV_per_atom": 85, "magnetic_order": "none"}, "notes_on_the_results": {"notes": ["The plasma frequency is 5.16 eV in the ab plane and 4.04 along c, with a root mean square of 4.82. On their own k-mesh, these sums have 0.46 states per eV and atom at the Fermi level.", "The resistivity times λ is 13.7 × 10⁻¹⁶ Ω m² in the ab plane and 20.1 along c, with a harmonic mean of 15.3."]}, "run_times": {"this_property": ["r²SCAN single point with band energies, 3 runs (4 atoms, 500 k-points): from 11 s (bands at 80 k-points) to 25 s (bands at 264 k-points) on 4 vCPUs, summing to 58 s.", "BoltzTraP2, band interpolation and Boltzmann transport, 2 runs (4 atoms, 3 bands): 7 s (80 irreducible k-points) and 7 s (264 irreducible k-points) on 4 vCPUs (AMD EPYC).", "Together these used 4.8 vCPU-minutes."]}}